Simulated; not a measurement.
{"formula": "Rb2Cd2PdCl8", "space_group": "C2/m", "property": "Bader charges", "method": {"name": "r²SCAN+rVV10, with Bader's analysis of the density", "program": "our DFT code", "known_error": "In our tests on over 100 crystals, our DFT code's and VASP's mean charges of an element differed by 0.01 e in the median, and by about 0.3 e at most, in perchlorates, where our DFT code's match a calculation with all the electrons."}, "notes": ["Sites are numbered by element in the order of the structure's list, and are given only where an element's atoms differ by 0.05 e or more.", "A Bader charge is not an oxidation state: in a salt it's usually smaller, and in an alloy it also counts how the atoms share the space.", "Our own script averages the atoms' charges, and gives any maximum of the density on a bond between two like atoms of a non-metal or metalloid to those atoms.", "The remaining notes are on the crystal's structure and ground state.", "In our tests on compounds of Rh, Ir, Pd, Pt or Au with oxygen or a halogen, the gap in r²SCAN+rVV10 was typically 30 to 50% narrower than HSE06's, which may itself be too wide."], "values": {"mean_charges_e": {"Rb": 0.87, "Cd": 1.21, "Pd": 0.65, "Cl": -0.6}, "charges_of_unlike_sites_e": {"Cl1": -0.64, "Cl2": -0.67, "Cl3": -0.55}, "mean_basin_volumes_Å3": {"Rb": 26.3, "Cd": 17.2, "Pd": 18.7, "Cl": 28.6}}, "structure": {"cell": {"a": 11.702, "b": 6.562, "c": 9.146, "beta": 107.83}, "sites": [["Rb", "4i", 0.3869, 0, 0.174], ["Cd", "4i", 0.1299, 0, 0.4106], ["Pd", "2a", 0, 0, 0], ["Cl", "4i", 0.0948, 0, 0.6854], ["Cl", "4i", 0.3493, 0, 0.5082], ["Cl", "8j", 0.1247, 0.2405, 0.1522]], "relaxed_in": "r²SCAN+rVV10", "starting_structure": "a calculated one from the Open Quantum Materials Database"}, "ground_state": {"method": "r²SCAN+rVV10", "program": "our DFT code", "energy_above_hull_meV_per_atom": 35, "magnetic_order": "none"}, "run_times": {"this_property": ["Our DFT code, r²SCAN+rVV10 single point with Bader charges (13 atoms, 135 k-points): 17 s on 16 vCPUs (Intel Xeon)."]}}